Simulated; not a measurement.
{"formula": "Cu3Al", "space_group": "Fm-3m", "property": "dilute substitutional solute", "of": {"solute": "Pd"}, "method": {"name": "r²SCAN supercell, relaxed in a fixed cell and corrected for its strain", "program": "dft", "known_error": "In pure non-magnetic metals, plain r²SCAN missed 22 measured heats of solution by 0.13 eV on average and up to 0.5, 32 changes of volume by 0.6 Å³ and up to 3.8, with transition metals' the worst, and 18 bindings with a vacancy by 0.07 eV and up to 0.2, and all three heats at saturation were 0.3 to 0.7 eV too high; no compound was checked."}, "notes": ["One atom of Pd took the place of one of Cu or Al in a supercell of 64 atoms that repeats every 10.0 Å, and the atoms were relaxed in the fixed cell. Each of three unlike sites was calculated.", "No site between the atoms was calculated. Each relaxation kept its starting symmetry, so a lower form with less would have been missed. Zero-point motion and the entropy of vibrations are left out.", "An element's sites are numbered in the order in which the structure lists them.", "The remaining notes are on the crystal's structure and ground state.", "A real form can lie above another if it is made at high pressure or temperature. DFT can also misrank two forms, as r²SCAN puts rutile above anatase, and hcp Co above bcc."], "structure": {"cell": {"a": 5.782}, "sites": [["Cu", "4a", 0, 0, 0], ["Cu", "8c", 0.25, 0.25, 0.25], ["Al", "4b", 0.5, 0.5, 0.5]], "relaxed_in": "r²SCAN", "starting_structure": "a calculated one from the Materials Project"}, "values": {"replaces": "Cu", "site": ["Cu", "8c", 0.25, 0.25, 0.25], "heat_of_solution_from_its_element_eV": -0.92, "chemical_potential_of_the_replaced_atom_for_that_heat_from_its_element_eV": -0.06, "heat_of_solution_at_saturation_eV": 0.32, "change_of_volume_Å3_per_solute_atom": 3.7}, "ground_state": {"method": "r²SCAN", "program": "dft", "energy_above_hull_meV_per_atom": 17, "magnetic_order": "none"}, "notes_on_the_results": {"notes": ["Its heat of solution on Cu2 is −0.92 eV, counted from fcc Pd (space group Fm-3m, ferromagnetic in r²SCAN, unlike the real metal; the moments lower it by about 10 meV per atom), so dissolving it gives off heat. That is for the growth of the host that favours the solute most, with a chemical potential, counted from the element at 0 K, of −0.06 eV for Cu, in equilibrium with solid Cu₉Al₄ from the Materials Project. It would be −0.68 eV on Cu1 and 0.07 eV on Al, in the growth that favours each. At saturation the heat on Cu2 is 0.32 eV, with chemical potentials, counted from the elements at 0 K, of −1.24 eV for Pd and −0.06 eV for Cu, in equilibrium with solid Cu₁₀Al₃ (structure by analogy) and solid PdAl from the Materials Project. That heat depends on how stable solid Cu₁₀Al₃ really is, for which only a predicted structure was used. The higher that is, the less dissolves.", "Relaxing moves the nearest atoms: 10 Cu by between 0.01 Å inwards and 0.09 Å outwards; 4 Al by 0.01 Å outwards on average. By the cell's stress and the host's bulk modulus, each atom of Pd would swell the crystal by 3.7 Å³, or 31% of a mean atom's volume. The Pd has next to no moment.", "The remaining notes are on the crystal's structure and ground state.", "The crystal lies 17 meV per atom above another structure of this formula, one from the Materials Project in space group Pmmn."]}, "run_times": {"this_property": ["Choice of a supercell: 2 s on 16 vCPUs (Intel Xeon).", "r²SCAN single point, 3 runs (4 atoms, 3,456 k-points): 6 to 9 s each on 4 vCPUs (Intel Xeon), summing to 22 s.", "r²SCAN single point, 6 runs (64 atoms): from 24 s (3×3×3 k-mesh, spin-polarised) to 78 s (6×6×6 k-mesh) on 16 vCPUs (AMD EPYC), summing to 4.7 min.", "r²SCAN relaxation in a fixed cell, 6 runs (64 atoms, 3×3×3 k-mesh, 4 steps): 19 to 34 s each on 16 vCPUs (AMD EPYC), summing to 2.6 min.", "Together these used 2.0 vCPU-hours.", "Its runs, timed or not, include those on the perfect crystal, but not any shared ones behind its elements' energies and its competing phases."]}}